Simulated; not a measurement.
{"formula": "CuInZrSe2S", "space_group": "Cmcm", "property": "electronic permittivity and Born charges", "method": {"name": "HSE06 perturbation theory, with the ions held, on the structure from r²SCAN", "program": "dft", "known_error": "In our tests of HSE06 on 19 crystals without moments, the electronic permittivity was typically 2% from the measured one, and at worst 35% too low."}, "notes": ["The structure's stability wasn't tested in HSE06.", "The remaining notes are on the crystal's structure and ground state.", "r²SCAN puts Cu's and Ag's filled d levels too high, so such a compound's gap is typically 0.6 to 1.1 eV too narrow, and can close."], "caution": "Some of these results are doubtful; see the notes after them.", "values": {"electronic_permittivity": null, "refractive_index": null, "principal_refractive_indices": null, "birefringence": null, "reflectance_below_the_gap": null, "electronic_polarisability_Å3_per_formula_unit": null, "electronic_permittivity_tensor": null, "born_charges_e": null}, "structure": {"cell": {"a": 3.806, "b": 14.279, "c": 9.879}, "sites": [["Cu", "4c", 0, 0.4661, 0.25], ["In", "4c", 0, 0.7334, 0.25], ["Zr", "4a", 0, 0, 0], ["Se", "8f", 0, 0.3688, 0.0506], ["S", "4c", 0, 0.0593, 0.25]], "relaxed_in": "r²SCAN", "starting_structure": "a calculated one from the Open Quantum Materials Database"}, "ground_state": {"method": "r²SCAN", "program": "dft", "energy_above_hull_meV_per_atom": 48, "magnetic_order": "none"}, "notes_on_the_results": {"notes": ["The numbers that follow are only as calculated, and are too unsure to count as results. The response to a field didn't converge with the k-points of our usual mesh, and no finer one was run.", "Electronic permittivity ε∞, with the ions held: 10.97 along a, 10.53 along b and 11.79 along c, with a mean of 11.10. Well below the gap and above the vibrations, the mean gives a refractive index of 3.331, and the birefringence is 0.188.", "Born charges in e, as means over directions: Cu +0.15 (principal values −0.11, +0.11 and +0.44), In +2.66 (principal values +2.13, +2.39 and +3.46), Zr +6.17 (principal values +3.61, +7.39 and +7.51), Se −2.99 (principal values −4.04, −3.04 and −1.90), S −2.99 (principal values −5.30, −2.00 and −1.66).", "Where the gap without exact exchange is narrow or closed, as it is here, HSE06's electronic permittivity can be far off."]}, "run_times": {"this_property": ["HSE06 single point (12 atoms, 48 k-points): 28 s on 16 vCPUs (Intel Xeon).", "HSE06 DFPT permittivity and Born charges with their ground state (12 atoms, 48 k-points): 41 min on 32 vCPUs (Intel Xeon).", "Together these used 22 vCPU-hours."]}}